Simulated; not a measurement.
{"material": "amorphous Zn₇₄Sn₁₄Mg₁₂ oxide", "family": "amorphous oxide semiconductors", "design": {"base": "Zn", "second": "Mg", "second_percent": 12, "third": "Sn", "third_percent": 14, "fourth": null, "fourth_percent": 0}, "nominal_atomic_percent": {"Mg": 5.61, "O": 53.27, "Sn": 6.54, "Zn": 34.58}, "method": "One cell of this glass, which learned potentials quenched from the melt and DFT then relaxed. One cell's values scatter about the glass's. Springs kept the hot anions from pairing. So fast a quench leaves more disorder than a real glass has, and the composition may really crystallise or unmix. VASP then calculated the cells in r²SCAN+rVV10 at one k-point, without spin. A cell counts as relaxed if no force is over 0.15 eV/Å. A learned potential proposes how the ions follow a strain or a field, and directions in which it slides are pinned. That can leave one cell's modulus a fifth too high. The moduli are Voigt's averages, an upper bound. Neighbours are counted within 1.32 times the cation's usual distance to its three nearest anions, and their means are over the cations. The mean bond length averages each kind of bond's median. The formation energy is from the elements' crystals and molecules, whose runs had their own cutoff and k-meshes, with no correction. The electrons' responses are plain r²SCAN's. The spectrum is of independent electrons on a finer mesh, with the empty bands raised by HSE06's shift. Tauc's line is fitted where α is 30,000 to 200,000 per cm, and no gap is given where it ends well below the cells' lowest transitions. The index is at 633 nm, from ε∞ in a finite field, with that spectrum's dispersion.", "check_against_measurements": {"summary": "Against measurements on dense films and bulk glasses of oxides and oxynitrides, this method's mean error, and its root-mean-square error in a change, were: density 1% low and 5% (45 cases); Young's modulus 18% low and 21% (29 cases); index 1% high and 3% (34 cases); dielectric constant κ 3% low and 37% (76 cases); Tauc gap 13% low and 23% (31 cases, and 1 with no value). Over amorphous materials of all sorts, they were 1% high and 2% for 50 bond lengths, and 1% high and 13% for 53 coordination numbers. No formation energy or thermal conductivity was compared.", "properties": {"density": {"bar": "met", "least_change_taken_as_resolved": "12%"}, "Young's modulus": {"bar": "missed, with an error in a change of 21% (23% among films), against a bar of 11% and 64% for predicting no change", "least_change_taken_as_resolved": "26%"}, "refractive index": {"bar": "missed, with an error in a change of 4.1% among films, against a bar of 3.5% and 19% for predicting no change", "least_change_taken_as_resolved": "7%"}, "dielectric constant κ": {"bar": "missed, with an error in a change of 37% (45% among films), against a bar of 15% and 90% for predicting no change", "least_change_taken_as_resolved": "57%"}, "mean bond length": {"bar": "missed, with an error in a change of 2.7% among films, against a bar of 2% and 22% for predicting no change", "least_change_taken_as_resolved": "4%"}, "mean coordination number": {"bar": "missed, with an error in a change of 13% (15% among films), against a bar of 10% and 69% for predicting no change", "least_change_taken_as_resolved": "17%"}}}, "atoms_in_the_cell": {"Mg": 6, "O": 52, "Sn": 6, "Zn": 34}, "density_g_per_cm3": 5.448, "youngs_modulus_gpa": 89.865, "mean_coordination": 4.283, "mean_bond_length_angstrom": 1.993, "formation_energy_ev_per_atom": -1.733, "bulk_modulus_gpa": 107.079, "shear_modulus_gpa": 33.035, "failures": [], "structure_from_the_learned_potential": {"cubic_cell_side_angstrom": 10.634, "positions_angstrom": {"Mg": [[5.67, 7.613, 2.102], [7.324, 8.562, 4.355], [1.291, 9.87, 6.762], [2.971, 4.672, 9.738], [1.383, 7.884, 9.114], [2.196, 5.083, 6.214]], "O": [[5.568, 9.077, 8.097], [7.689, 5.608, 9.581], [1.951, 8.944, 0.133], [4.361, 5.844, 8.858], [0.683, 3.702, 5.674], [3.805, 7.868, 3.046], [9.16, 2.883, 10.603], [5.033, 8.57, 0.408], [3.596, 3.619, 6.376], [8.758, 0.834, 8.32], [3.958, 0.39, 1.904], [1.016, 6.923, 2.615], [6.698, 0.663, 0.371], [7.933, 8.701, 9.267], [3.882, 6.498, 5.917], [6.428, 3.151, 8.895], [9.547, 10.114, 0.612], [0.1, 9.033, 8.073], [2.274, 0.903, 7.499], [9.214, 1.505, 2.754], [9.013, 4.449, 4.084], [7.773, 9.944, 5.856], [9.324, 4.093, 7.817], [6.781, 9.238, 2.575], [2.458, 1.847, 4.274], [0.21, 0.53, 5.639], [6.435, 4.864, 6.729], [1.324, 6.237, 7.548], [5.294, 1.26, 6.825], [8.178, 2.225, 5.526], [2.422, 4.998, 4.172], [1.37, 3.657, 9.326], [2.665, 6.067, 0.49], [3.916, 3.01, 10.179], [6.674, 6.658, 3.599], [6.165, 7.818, 5.863], [5.622, 5.865, 0.938], [3.577, 9.905, 5.327], [9.079, 8.145, 3.563], [1.162, 10.066, 2.935], [1.575, 1.404, 0.375], [8.815, 6.266, 1.343], [1.189, 8.23, 5.401], [7.184, 3.491, 1.854], [0.668, 4.219, 1.859], [6.263, 1.469, 3.703], [10.604, 6.607, 9.883], [3.761, 3.559, 2.313], [2.892, 8.779, 7.743], [5.522, 4.224, 4.18], [4.204, 0.412, 9.42], [8.678, 7.117, 6.842]], "Sn": [[3.681, 3.396, 4.353], [7.847, 2.756, 3.574], [4.07, 10.464, 7.475], [7.371, 8.59, 7.296], [5.798, 5.933, 5.235], [3.108, 8.018, 4.881]], "Zn": [[5.902, 0.296, 2.19], [7.974, 5.469, 7.69], [0.312, 8.374, 3.644], [0.485, 4.167, 3.775], [2.421, 1.903, 9.2], [9.41, 3.699, 5.976], [3.242, 2.097, 1.198], [8.592, 9.104, 1.92], [0.154, 6.047, 1.108], [4.255, 7.39, 7.745], [6.56, 0.87, 5.502], [8.248, 4.53, 0.584], [8.733, 7.122, 10.138], [2.46, 5.152, 2.196], [10.572, 7.408, 6.868], [1.576, 2.027, 6.071], [9.155, 0.705, 6.489], [9.528, 9.986, 9.241], [4.336, 6.898, 10.519], [10.586, 0.706, 3.767], [8.573, 6.19, 3.244], [8.373, 2.649, 8.796], [2.391, 7.809, 1.628], [2.984, 0.13, 3.566], [5.519, 4.419, 2.123], [0.192, 5.027, 8.643], [6.283, 9.633, 9.998], [5.912, 4.897, 9.714], [5.337, 3.239, 7.236], [0.844, 10.352, 0.98], [5.499, 1.847, 9.96], [3.613, 9.944, 0.267], [8.53, 1.273, 0.85], [0.425, 3.005, 0.338]]}}, "structure_relaxed_by_dft": {"cubic_cell_side_angstrom": 10.605, "positions_angstrom": {"Mg": [[5.653, 7.603, 2.104], [7.279, 8.542, 4.361], [1.27, 9.843, 6.733], [2.962, 4.677, 9.694], [1.397, 7.858, 9.069], [2.213, 5.05, 6.185]], "O": [[5.567, 9.087, 8.11], [7.655, 5.603, 9.567], [1.947, 8.903, 0.123], [4.356, 5.841, 8.827], [0.681, 3.707, 5.648], [3.809, 7.837, 3.032], [9.146, 2.877, 10.559], [5.018, 8.557, 0.422], [3.61, 3.592, 6.352], [8.701, 0.809, 8.291], [3.921, 0.381, 1.891], [1.026, 6.889, 2.642], [6.664, 0.658, 0.374], [7.924, 8.664, 9.26], [3.869, 6.454, 5.89], [6.423, 3.136, 8.881], [9.517, 10.103, 0.624], [0.097, 8.999, 8.047], [2.253, 0.887, 7.454], [9.101, 1.489, 2.779], [8.968, 4.445, 4.07], [7.748, 9.912, 5.828], [9.298, 4.081, 7.791], [6.747, 9.234, 2.585], [2.45, 1.836, 4.258], [0.201, 0.525, 5.607], [6.441, 4.824, 6.697], [1.342, 6.212, 7.513], [5.283, 1.25, 6.829], [8.124, 2.225, 5.521], [2.471, 4.954, 4.155], [1.386, 3.638, 9.274], [2.664, 6.046, 0.497], [3.939, 3.056, 10.167], [6.649, 6.68, 3.605], [6.123, 7.785, 5.901], [5.62, 5.876, 0.941], [3.596, 9.857, 5.3], [9.036, 8.14, 3.572], [1.141, 10.041, 2.927], [1.563, 1.395, 0.354], [8.815, 6.25, 1.344], [1.184, 8.218, 5.395], [7.156, 3.445, 1.807], [0.687, 4.192, 1.853], [6.143, 1.506, 3.716], [0.0, 6.583, 9.857], [3.772, 3.519, 2.307], [2.889, 8.739, 7.714], [5.568, 4.203, 4.141], [4.131, 0.458, 9.387], [8.649, 7.099, 6.804]], "Sn": [[3.73, 3.339, 4.336], [7.747, 2.783, 3.585], [4.05, 10.431, 7.453], [7.365, 8.585, 7.294], [5.784, 5.904, 5.223], [3.095, 7.976, 4.864]], "Zn": [[5.855, 0.313, 2.198], [7.949, 5.462, 7.683], [0.296, 8.355, 3.639], [0.492, 4.161, 3.758], [2.425, 1.887, 9.155], [9.372, 3.707, 5.945], [3.218, 2.09, 1.181], [8.559, 9.119, 1.941], [0.184, 6.024, 1.112], [4.303, 7.382, 7.693], [6.527, 0.858, 5.49], [8.242, 4.52, 0.577], [8.735, 7.103, 10.115], [2.497, 5.118, 2.195], [10.544, 7.373, 6.836], [1.561, 2.022, 6.038], [9.123, 0.705, 6.459], [9.522, 9.963, 9.235], [4.328, 6.898, 10.479], [10.516, 0.706, 3.741], [8.544, 6.189, 3.24], [8.347, 2.637, 8.76], [2.388, 7.785, 1.629], [2.963, 0.118, 3.557], [5.493, 4.389, 2.064], [0.193, 5.008, 8.606], [6.304, 9.586, 10.003], [5.883, 4.865, 9.705], [5.334, 3.222, 7.232], [0.846, 10.319, 0.973], [5.476, 1.839, 9.938], [3.602, 9.922, 0.25], [8.483, 1.295, 0.859], [0.43, 3.003, 0.319]]}}, "run_times": ["melt and quench on the learned potential PET-MAD-S 1.6 (with VASP's single points, to correct its pressure), 6 runs (98 to 101 atoms): 1,930 to 4,374 s each on 16 vCPUs (AMD EPYC, Intel Xeon).", "r²SCAN+rVV10 relaxation in VASP, 6 runs (98 to 101 atoms): 591 to 1,671 s each on 16 vCPUs (AMD EPYC, Intel Xeon).", "r²SCAN response to a field in VASP, 4 runs (98 to 101 atoms): 1,346 to 2,432 s each on 16 vCPUs (Intel Xeon).", "r²SCAN+rVV10 force constants in VASP, 4 runs (98 to 101 atoms): 1,159 to 1,903 s each on 16 vCPUs (AMD EPYC, Intel Xeon).", "r²SCAN+rVV10 elastic constants in VASP, 6 runs (98 to 101 atoms): 1,773 to 4,065 s each on 16 vCPUs (AMD EPYC, Intel Xeon).", "HSE06 levels in VASP, 4 runs (98 to 101 atoms): 216 to 334 s each on 16 vCPUs (AMD EPYC, Intel Xeon).", "r²SCAN optical spectrum in VASP, 4 runs (98 to 101 atoms): 1,110 to 1,490 s each on 16 vCPUs (AMD EPYC, Intel Xeon)."]}